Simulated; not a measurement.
{"formula": "CdGeN2", "space_group": "Pna2_1", "property": "Seebeck coefficient against doping and temperature", "of": {"carriers": "electrons"}, "method": {"name": "Boltzmann equation at a constant relaxation time, on HSE06's bands with spin–orbit coupling, as our own script fitted them to its levels and r²SCAN's", "program": "The DFT code and BoltzTraP2 26.3.1"}, "notes": ["BoltzTraP2 interpolated the bands from 291 k-points that symmetry leaves distinct, and misses further points near the edges by about 2 meV.", "Each mass is that of one parabolic band with as many electrons and the same conductivity or Seebeck coefficient.", "The values without an axis are for grains of all orientations side by side.", "While one sign of carrier conducts, the coefficient depends on how the relaxation time changes with energy, and not on its length. The second set of values has scattering in proportion to the density of states, which in doped crystals missed measurements by more, nearly always falling short, and sometimes had the wrong sign.", "The highest power factor is sought among the dopings of 10¹⁷ to 10²¹ per cm³ that give the coefficient the carriers' own sign, and leave the Fermi level within 0.5 eV of the gap.", "Doping only moves the Fermi level in the static crystal's bands, which is crude at 10²¹ per cm³. Phonon drag and polarons are left out, and whether the crystal can be so doped or so heated isn't calculated.", "The remaining notes are on the crystal's structure and ground state.", "The gap in r²SCAN is typically 20 to 30% too narrow, by our tests."], "caution": "Some of these results are doubtful; see the notes after them.", "structure": {"cell": {"a": 5.613, "b": 6.891, "c": 5.425}, "sites": [["Cd", "4a", 0.0789, 0.1236, 0], ["Ge", "4a", 0.0662, 0.6254, 0.0033], ["N", "4a", 0.0475, 0.5928, 0.3435], ["N", "4a", 0.1143, 0.1576, 0.4151]], "relaxed_in": "r²SCAN", "starting_structure": "a calculated one from the Materials Project"}, "values": {"net_doping_per_cm3": [1e+18, 1e+19, 1e+20, 1e+21], "seebeck_coefficient_microvolt_per_K": {"300 K": [-277, -109, -29, null], "600 K": [-367, -182, -57, null], "900 K": [-423, -232, -83, null]}, "seebeck_coefficient_with_scattering_by_density_of_states_microvolt_per_K": {"300 K": [-228, -73, -12, null], "600 K": [-314, -134, -26, null], "900 K": [-366, -178, -42, null]}, "seebeck_coefficient_by_axis_microvolt_per_K": {"a": {"300 K": [-276, -109, -28, null], "600 K": [-366, -181, -56, null], "900 K": [-422, -231, -83, null]}, "b": {"300 K": [-277, -110, -29, null], "600 K": [-368, -182, -57, null], "900 K": [-423, -232, -84, null]}, "c": {"300 K": [-277, -109, -29, null], "600 K": [-368, -182, -57, null], "900 K": [-423, -232, -84, null]}}, "conductivity_over_relaxation_time_1e18_per_ohm_m_s": {"300 K": [0.15, 1.4, 12, null], "600 K": [0.14, 1.4, 11, null], "900 K": [0.13, 1.3, 11, null]}, "conductivity_over_relaxation_time_by_axis_1e18_per_ohm_m_s": {"a": {"300 K": [0.14, 1.4, 11, null], "600 K": [0.13, 1.3, 11, null], "900 K": [0.13, 1.2, 11, null]}, "b": {"300 K": [0.15, 1.4, 12, null], "600 K": [0.14, 1.4, 12, null], "900 K": [0.13, 1.3, 11, null]}, "c": {"300 K": [0.15, 1.5, 12, null], "600 K": [0.14, 1.4, 12, null], "900 K": [0.14, 1.3, 11, null]}}, "fermi_level_above_the_conduction_band_bottom_eV": {"300 K": [-0.01, 0.08, 0.37, null], "600 K": [-0.09, 0.06, 0.36, null], "900 K": [-0.19, 0.01, 0.35, null]}, "conductivity_mass_in_electron_masses": {"300 K": [0.19, 0.2, 0.24, null], "600 K": [0.2, 0.21, 0.25, null], "900 K": [0.21, 0.22, 0.25, null]}, "seebeck_mass_in_electron_masses": {"300 K": [0.18, 0.19, 0.21, null], "600 K": [0.19, 0.19, 0.21, null], "900 K": [0.19, 0.19, 0.21, null]}, "highest_power_factor_over_relaxation_time_1e10_W_per_m_K2_s": {"300 K": 1.7, "600 K": 4.8, "900 K": 8.6}, "doping_at_that_power_factor_per_cm3": {"300 K": 7e+18, "600 K": 2e+19, "900 K": 4e+19}, "seebeck_coefficient_at_that_power_factor_microvolt_per_K": {"300 K": -135, "600 K": -134, "900 K": -135}, "gap_of_these_bands_eV": 2.27}, "ground_state": {"method": "r²SCAN", "program": "dft", "energy_above_hull_meV_per_atom": 0, "magnetic_order": "none"}, "notes_on_the_results": {"notes": ["The bands are r²SCAN's, corrected by a fit to HSE06's own levels at 38 k-points. Near the edges the fit misses a point that is left out of it by about 5 meV, on average.", "The bands have a gap of 2.27 eV, against a gap of 1.44 eV in r²SCAN with spin–orbit coupling.", "Within 0.3 eV of their bottom, the conduction bands have minima at Γ (one valley). Near the valence band's top the fit misses one of HSE06's own levels by 32 meV.", "A null Seebeck coefficient at one doping is where the Fermi level would lie over 0.5 eV beyond the gap, which wasn't calculated."], "on_the_method": {"known_error": "In our only tests with gaps over 1 eV in r²SCAN, on three oxides and TiCoSb, whose gaps reach 2.2 eV, it fell short of all 14 measured coefficients, typically by a third."}}, "run_times": {"this_property": ["r²SCAN+SOC single point with band energies, 8 runs (16 atoms, 48 k-points): from 17 s (bands at 4 k-points) to 78 s (bands at 67 k-points) on 16 vCPUs (AMD EPYC), summing to 5.6 min.", "Gaussian-process model of a hybrid's correction to the bands, 3 runs: 3 s each on 4 vCPUs (AMD EPYC), summing to 9 s.", "HSE06+SOC single point with band energies, 4 runs (16 atoms, 3×3×3 k-mesh, light settings): from 1.7 min (bands at 6 k-points) to 4.3 min (bands at 9 k-points) on 32 vCPUs, summing to 10 min.", "BoltzTraP2, band interpolation and Boltzmann transport (16 atoms, 18 bands, 291 irreducible k-points): 17 s on 4 vCPUs (AMD EPYC).", "BoltzTraP2, band interpolation and search for valleys (16 atoms, 18 bands, 291 irreducible k-points): 13 s on 4 vCPUs (AMD EPYC).", "Together these used 6.9 vCPU-hours."]}}